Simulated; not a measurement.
{"material": "Al₃Sc(111) on Ti-ended Ti₃AlC₂(0001) (312 MAX structure)", "family": "metal films on conducting carbides and nitrides", "design": {"metal": "Al3Sc(111)", "substrate": "Ti3AlC2(0001):Ti"}, "interface": "Al₃Sc(111) on Ti-ended Ti₃AlC₂(0001) (312 MAX structure)", "metal_structure": "L1₂", "model": "A clean film on a clean face, at 0 K. It is strained to a common cell with at least six of its atoms to a layer, and never to a smaller one or a multiple of that, even where the two lattices match, so it usually meets the face at many different sites. The work of adhesion is the work to part them, or twice the metal's surface energy if that is less. The contact angle follows from it by the Young–Dupré equation.", "method": "r²SCAN+rVV10 with PAW at 450 eV, in the DFT code. The learned potential PET-MAD searched for the face's reconstruction and the film's placing, and DFT relaxed the lowest that it found, with the ceramic's lower half held and the film's outer layers rigid. There is no dipole correction. Each material's crystal and surface energy, and an insulator's band edges, were calculated once beforehand, and aren't among this design's timed runs.", "check_against_measurements": {"summary": "The work of adhesion was compared with published wetting, mostly read at second hand (Samsonov 1980, Xiao 1996, Nicholas 1998, Frage 2002, and others). Nearly all is of liquid drops, whose works were divided by 0.78, the median ratio of the liquids' measured tensions to the calculated surface energies. Only six pairs on these crystals were scored, too few for a verdict. Changes between Ag, Cu, Co and Ni on TiN were 0.89 J/m² off, against 1.68 for predicting none. The one change of substrate was 2.7 J/m² off, against a single doubtful angle for Co on ZrN, so the least change is supported only for a change of metal. On TiN and TiC, Ag, Cu, Co and Sn came out 0.5 to 1.2 J/m² too high. Pairs that reacted in the laboratory or were disputed were left out, though some are allowed here, such as Co on TiC. The angle was not scored, and the height is unchecked. Those six are all on the rock salt structure. Two that were found later, Cu on Mo₂C and Ag on Ti₂SnC, were missed by 0.1 and 0.2 J/m². The second was calculated to wet fully, so its value is just twice silver's surface energy. The other structures are unchecked, as are films of Sb, Bi and compounds.", "properties": {"work of adhesion": {"bar": "missed, with an error in a change of 1.30 J/m² where at most 0.45 was allowed, on 4 independent changes where 8 were needed", "least_change_taken_as_resolved": "1.5 J/m²"}}}, "warnings": ["This face's ending names its highest atoms, or an ionic crystal's highest cation, which needn't make up its whole outer plane.", "The film is perfectly ordered, and none of its elements is let gather at a face. Its contact angle is only formal."], "caution": "Some of these results are doubtful; see the notes after them.", "work_of_adhesion_J_per_m2": 3.0, "work_to_part_J_per_m2": 3.6, "work_to_part_before_sides_relax_J_per_m2": 3.76, "work_to_part_by_PET_MAD_J_per_m2": 3.37, "given_back_as_sides_relax_J_per_m2": {"film": 0.12, "ceramic": 0.04}, "contact_angle_degrees": 0, "metal_surface_energy_J_per_m2": 1.5, "ceramic_surface_energy_mean_of_both_faces_J_per_m2": 2.29, "first_layer_above_highest_ceramic_atom_angstrom": 2.47, "first_layer_to_nearest_ceramic_atom": {"Al–Ti": {"least_angstrom": 2.68, "mean_angstrom": 2.74, "film_atoms": 12, "film_atoms_near_the_least": 12, "near_means_within_angstrom": 0.35}, "Al–C": {"least_angstrom": 3.46, "mean_angstrom": 3.68, "film_atoms": 12, "film_atoms_near_the_least": 12, "near_means_within_angstrom": 0.35}, "Al–Al": {"least_angstrom": 9.32, "mean_angstrom": 9.52, "film_atoms": 12, "film_atoms_near_the_least": 12, "near_means_within_angstrom": 0.35}, "Sc–Ti": {"least_angstrom": 2.77, "mean_angstrom": 2.99, "film_atoms": 4, "film_atoms_near_the_least": 4, "near_means_within_angstrom": 0.35}, "Sc–C": {"least_angstrom": 3.83, "mean_angstrom": 3.92, "film_atoms": 4, "film_atoms_near_the_least": 4, "near_means_within_angstrom": 0.35}, "Sc–Al": {"least_angstrom": 9.7, "mean_angstrom": 9.75, "film_atoms": 4, "film_atoms_near_the_least": 4, "near_means_within_angstrom": 0.35}}, "in_the_top_angstrom_of_a_cell_of_the_bare_face": "1 Ti", "area_angstrom2": 105.7, "film_principal_strains": [-0.0426, -0.0426], "angle_as_laid_between_film_shortest_in_plane_bond_and_face_shortest_repeat_degrees": 13.9, "k_mesh": [3, 3, 1], "crystals": ["Ti₃AlC₂ is indexed in P63/mmc, with a = 3.064 Å, c = 18.600 Å, as DFT relaxed it. It started from the Materials Project's entry mp-3747, which PET-MAD relaxed first.", "Al₃Sc is indexed in Pm-3m, with a = 4.079 Å, as DFT relaxed it. It started from the Materials Project's entry mp-2121, which PET-MAD relaxed first."], "structure_relaxed_by_PET_MAD": {"cell_angstrom": [[-3.064, 10.614, 0.0], [-10.724, 2.653, 0.0], [0.0, 0.0, 37.022]], "elements": ["Ti", "Ti", "Ti", "Ti", "Ti", "Ti", "Ti", "Ti", "Ti", "Ti", "Ti", "Ti", "Ti", "C", "C", "C", "C", "C", "C", "C", "C", "C", "C", "C", "C", "C", "Ti", "Ti", "Ti", "Ti", "Ti", "Ti", "Ti", "Ti", "Ti", "Ti", "Ti", "Ti", "Ti", "C", "C", "C", "C", "C", "C", "C", "C", "C", "C", "C", "C", "C", "Ti", "Ti", "Ti", "Ti", "Ti", "Ti", "Ti", "Ti", "Ti", "Ti", "Ti", "Ti", "Ti", "Al", "Al", "Al", "Al", "Al", "Al", "Al", "Al", "Al", "Al", "Al", "Al", "Al", "Ti", "Ti", "Ti", "Ti", "Ti", "Ti", "Ti", "Ti", "Ti", "Ti", "Ti", "Ti", "Ti", "C", "C", "C", "C", "C", "C", "C", "C", "C", "C", "C", "C", "C", "Ti", "Ti", "Ti", "Ti", "Ti", "Ti", "Ti", "Ti", "Ti", "Ti", "Ti", "Ti", "Ti", "C", "C", "C", "C", "C", "C", "C", "C", "C", "C", "C", "C", "C", "Ti", "Ti", "Ti", "Ti", "Ti", "Ti", "Ti", "Ti", "Ti", "Ti", "Ti", "Ti", "Ti", "Al", "Al", "Al", "Al", "Al", "Al", "Al", "Al", "Al", "Al", "Al", "Al", "Al", "Al", "Al", "Al", "Al", "Al", "Al", "Al", "Al", "Al", "Al", "Al", "Al", "Sc", "Sc", "Sc", "Sc", "Al", "Al", "Al", "Al", "Al", "Al", "Al", "Al", "Al", "Al", "Al", "Al", "Sc", "Sc", "Sc", "Sc", "Al", "Al", "Al", "Al", "Al", "Al", "Al", "Al", "Al", "Al", "Al", "Al", "Sc", "Sc", "Sc", "Sc", "Al", "Al", "Al", "Al", "Al", "Al", "Al", "Al", "Al", "Al", "Al", "Al", "Sc", "Sc", "Sc", "Sc"], "positions_angstrom": [[-4.538, 6.186, 21.856], [-12.245, 8.814, 21.779], [-9.223, 8.759, 21.851], [-3.082, 3.543, 21.768], [-10.747, 6.144, 21.778], [-7.623, 6.12, 21.838], [-1.579, 0.917, 21.841], [-9.182, 3.528, 21.788], [-6.127, 3.501, 21.791], [-3.048, 8.879, 21.828], [-10.761, 11.478, 21.789], [-7.734, 11.479, 21.83], [-6.126, 8.841, 21.739], [-3.059, 7.089, 20.75], [-10.713, 9.697, 20.744], [-7.69, 9.699, 20.761], [-1.537, 4.399, 20.706], [-9.171, 7.026, 20.759], [-6.11, 7.051, 20.761], [-10.746, 4.389, 20.736], [-7.65, 4.397, 20.714], [-4.605, 4.427, 20.736], [-12.266, 12.377, 20.708], [-6.151, 1.739, 20.716], [-3.109, 1.743, 20.749], [-4.6, 9.737, 20.749], [-12.259, 10.597, 19.428], [-9.198, 10.578, 19.441], [-6.147, 10.6, 19.435], [-10.715, 7.937, 19.429], [-7.662, 7.931, 19.441], [-4.593, 7.951, 19.437], [-9.194, 5.285, 19.43], [-6.119, 5.303, 19.442], [-3.073, 5.304, 19.425], [-7.665, 2.636, 19.423], [-4.608, 2.638, 19.427], [-1.547, 2.626, 19.423], [-10.744, 2.644, 19.437], [-4.598, 6.182, 18.135], [-12.256, 8.829, 18.135], [-9.193, 8.821, 18.138], [-3.074, 3.525, 18.134], [-10.729, 6.169, 18.135], [-7.662, 6.173, 18.137], [-1.545, 0.868, 18.133], [-9.199, 3.522, 18.128], [-6.132, 3.524, 18.129], [-3.069, 8.832, 18.134], [-10.729, 11.478, 18.129], [-7.67, 11.48, 18.136], [-6.134, 8.828, 18.14], [-3.068, 7.064, 17.056], [-10.727, 9.711, 17.056], [-7.665, 9.711, 17.061], [-1.538, 4.407, 17.059], [-9.196, 7.057, 17.058], [-6.133, 7.064, 17.06], [-10.733, 4.406, 17.054], [-7.664, 4.409, 17.056], [-4.602, 4.411, 17.056], [-12.263, 12.368, 17.056], [-6.135, 1.752, 17.056], [-3.075, 1.754, 17.056], [-4.605, 9.714, 17.059], [-12.259, 10.608, 14.766], [-9.194, 10.606, 14.767], [-6.133, 10.607, 14.768], [-10.727, 7.952, 14.767], [-7.664, 7.954, 14.768], [-4.6, 7.955, 14.768], [-9.196, 5.3, 14.767], [-6.132, 5.303, 14.767], [-3.067, 5.302, 14.767], [-7.664, 2.647, 14.766], [-4.601, 2.648, 14.766], [-1.538, 2.648, 14.767], [-0.006, -0.007, 14.767], [-3.064, 7.076, 12.473], [-10.724, 9.729, 12.473], [-7.66, 9.729, 12.473], [-1.532, 4.422, 12.473], [-9.192, 7.076, 12.473], [-6.128, 7.076, 12.473], [-10.724, 4.422, 12.473], [-7.66, 4.422, 12.473], [-4.596, 4.422, 12.473], [-12.256, 12.383, 12.473], [-6.128, 1.769, 12.473], [-3.064, 1.769, 12.473], [-4.596, 9.729, 12.473], [-4.596, 6.191, 11.401], [-12.256, 8.845, 11.401], [-9.192, 8.845, 11.401], [-3.064, 3.538, 11.401], [-10.724, 6.191, 11.401], [-7.66, 6.191, 11.401], [-1.532, 0.884, 11.401], [-9.192, 3.538, 11.401], [-6.128, 3.538, 11.401], [-3.064, 8.845, 11.401], [-10.724, 11.498, 11.401], [-7.66, 11.498, 11.401], [-6.128, 8.845, 11.401], [-12.256, 10.614, 10.104], [-9.192, 10.614, 10.104], [-6.128, 10.614, 10.104], [-10.724, 7.96, 10.104], [-7.66, 7.96, 10.104], [-4.596, 7.96, 10.104], [-9.192, 5.307, 10.104], [-6.128, 5.307, 10.104], [-3.064, 5.307, 10.104], [-7.66, 2.653, 10.104], [-4.596, 2.653, 10.104], [-1.532, 2.653, 10.104], [-0.0, -0.0, 10.104], [-3.064, 7.076, 8.824], [-10.724, 9.729, 8.824], [-7.66, 9.729, 8.824], [-1.532, 4.422, 8.824], [-9.192, 7.076, 8.824], [-6.128, 7.076, 8.824], [-10.724, 4.422, 8.824], [-7.66, 4.422, 8.824], [-4.596, 4.422, 8.824], [-12.256, 12.383, 8.824], [-6.128, 1.769, 8.824], [-3.064, 1.769, 8.824], [-4.596, 9.729, 8.824], [-4.596, 6.191, 7.735], [-12.256, 8.845, 7.735], [-9.192, 8.845, 7.735], [-3.064, 3.538, 7.735], [-10.724, 6.191, 7.735], [-7.66, 6.191, 7.735], [-1.532, 0.884, 7.735], [-9.192, 3.538, 7.735], [-6.128, 3.538, 7.735], [-3.064, 8.845, 7.735], [-10.724, 11.498, 7.735], [-7.66, 11.498, 7.735], [-6.128, 8.845, 7.735], [-12.256, 10.614, 5.5], [-9.192, 10.614, 5.5], [-6.128, 10.614, 5.5], [-10.724, 7.96, 5.5], [-7.66, 7.96, 5.5], [-4.596, 7.96, 5.5], [-9.192, 5.307, 5.5], [-6.128, 5.307, 5.5], [-3.064, 5.307, 5.5], [-7.66, 2.653, 5.5], [-4.596, 2.653, 5.5], [-1.532, 2.653, 5.5], [-3.064, 10.614, 5.5], [-6.756, 11.419, 24.38], [-12.272, 12.679, 24.168], [-8.633, 16.643, 24.345], [-13.873, 18.131, 24.157], [-4.937, 13.387, 24.135], [-10.456, 14.726, 24.18], [-6.625, 18.515, 24.336], [-11.885, 20.176, 24.394], [-4.152, 10.616, 24.346], [-9.564, 12.111, 24.193], [-5.832, 15.972, 24.14], [-11.289, 17.504, 24.381], [-7.689, 14.027, 24.468], [-13.066, 15.397, 24.468], [-9.249, 19.338, 24.514], [-14.617, 20.708, 24.471], [-9.257, 13.6, 26.743], [-3.876, 12.261, 26.749], [-10.791, 18.923, 26.786], [-5.425, 17.561, 26.76], [-7.336, 15.591, 26.747], [-12.699, 16.937, 26.767], [-5.77, 10.287, 26.779], [-11.147, 11.626, 26.752], [-6.534, 12.935, 26.767], [-11.913, 14.248, 26.744], [-8.096, 18.218, 26.779], [-13.447, 19.58, 26.752], [-10.04, 16.255, 26.789], [-4.647, 14.928, 26.742], [-8.457, 10.979, 26.8], [-3.097, 9.589, 26.776], [-6.176, 14.479, 29.167], [-11.538, 15.806, 29.167], [-7.708, 19.786, 29.167], [-13.07, 21.113, 29.167], [-8.091, 12.489, 29.167], [-13.453, 13.816, 29.167], [-9.623, 17.796, 29.167], [-14.985, 19.123, 29.167], [-8.857, 15.143, 29.167], [-14.219, 16.469, 29.167], [-10.389, 20.45, 29.167], [-15.751, 21.776, 29.167], [-5.41, 11.826, 29.167], [-10.772, 13.153, 29.167], [-6.942, 17.133, 29.167], [-12.304, 18.459, 29.167], [-6.942, 11.384, 31.522], [-12.304, 12.71, 31.522], [-8.474, 16.69, 31.522], [-13.836, 18.017, 31.522], [-5.027, 13.374, 31.522], [-10.389, 14.7, 31.522], [-6.559, 18.681, 31.522], [-11.921, 20.007, 31.522], [-4.261, 10.72, 31.522], [-9.623, 12.047, 31.522], [-5.793, 16.027, 31.522], [-11.155, 17.354, 31.522], [-7.708, 14.037, 31.522], [-13.07, 15.364, 31.522], [-9.24, 19.344, 31.522], [-14.602, 20.671, 31.522]]}, "structure_relaxed_by_DFT": {"cell_angstrom": [[-3.064, 10.614, 0.0], [-10.724, 2.653, 0.0], [0.0, 0.0, 37.022]], "elements": ["Ti", "Ti", "Ti", "Ti", "Ti", "Ti", "Ti", "Ti", "Ti", "Ti", "Ti", "Ti", "Ti", "C", "C", "C", "C", "C", "C", "C", "C", "C", "C", "C", "C", "C", "Ti", "Ti", "Ti", "Ti", "Ti", "Ti", "Ti", "Ti", "Ti", "Ti", "Ti", "Ti", "Ti", "C", "C", "C", "C", "C", "C", "C", "C", "C", "C", "C", "C", "C", "Ti", "Ti", "Ti", "Ti", "Ti", "Ti", "Ti", "Ti", "Ti", "Ti", "Ti", "Ti", "Ti", "Al", "Al", "Al", "Al", "Al", "Al", "Al", "Al", "Al", "Al", "Al", "Al", "Al", "Ti", "Ti", "Ti", "Ti", "Ti", "Ti", "Ti", "Ti", "Ti", "Ti", "Ti", "Ti", "Ti", "C", "C", "C", "C", "C", "C", "C", "C", "C", "C", "C", "C", "C", "Ti", "Ti", "Ti", "Ti", "Ti", "Ti", "Ti", "Ti", "Ti", "Ti", "Ti", "Ti", "Ti", "C", "C", "C", "C", "C", "C", "C", "C", "C", "C", "C", "C", "C", "Ti", "Ti", "Ti", "Ti", "Ti", "Ti", "Ti", "Ti", "Ti", "Ti", "Ti", "Ti", "Ti", "Al", "Al", "Al", "Al", "Al", "Al", "Al", "Al", "Al", "Al", "Al", "Al", "Al", "Al", "Al", "Al", "Al", "Al", "Al", "Al", "Al", "Al", "Al", "Al", "Al", "Sc", "Sc", "Sc", "Sc", "Al", "Al", "Al", "Al", "Al", "Al", "Al", "Al", "Al", "Al", "Al", "Al", "Sc", "Sc", "Sc", "Sc", "Al", "Al", "Al", "Al", "Al", "Al", "Al", "Al", "Al", "Al", "Al", "Al", "Sc", "Sc", "Sc", "Sc", "Al", "Al", "Al", "Al", "Al", "Al", "Al", "Al", "Al", "Al", "Al", "Al", "Sc", "Sc", "Sc", "Sc"], "positions_angstrom": [[-4.543, 6.19, 21.796], [-12.238, 8.823, 21.749], [-9.219, 8.762, 21.794], [-3.091, 3.545, 21.744], [-10.745, 6.139, 21.748], [-7.646, 6.12, 21.788], [-1.585, 0.911, 21.792], [-9.196, 3.536, 21.756], [-6.117, 3.507, 21.758], [-3.04, 8.864, 21.787], [-10.757, 11.467, 21.758], [-7.721, 11.493, 21.787], [-6.133, 8.833, 21.735], [-3.054, 7.086, 20.704], [-10.717, 9.699, 20.698], [-7.684, 9.699, 20.721], [-1.54, 4.402, 20.686], [-9.183, 7.024, 20.709], [-6.117, 7.055, 20.72], [-10.747, 4.392, 20.695], [-7.648, 4.395, 20.688], [-4.605, 4.425, 20.694], [-12.268, 12.382, 20.686], [-6.154, 1.738, 20.689], [-3.108, 1.754, 20.704], [-4.609, 9.731, 20.716], [-12.259, 10.596, 19.401], [-9.201, 10.583, 19.41], [-6.149, 10.602, 19.412], [-10.723, 7.933, 19.402], [-7.664, 7.931, 19.415], [-4.594, 7.952, 19.413], [-9.2, 5.284, 19.402], [-6.124, 5.297, 19.41], [-3.068, 5.302, 19.4], [-7.667, 2.636, 19.401], [-4.608, 2.64, 19.4], [-1.552, 2.633, 19.399], [-10.742, 2.643, 19.408], [-4.599, 6.183, 18.12], [-12.258, 8.83, 18.117], [-9.195, 8.821, 18.122], [-3.075, 3.525, 18.116], [-10.731, 6.171, 18.117], [-7.663, 6.176, 18.121], [-1.548, 0.869, 18.12], [-9.201, 3.522, 18.112], [-6.134, 3.525, 18.113], [-3.073, 8.832, 18.12], [-10.73, 11.48, 18.113], [-7.67, 11.48, 18.121], [-6.136, 8.83, 18.124], [-3.068, 7.064, 17.041], [-10.728, 9.711, 17.041], [-7.666, 9.712, 17.046], [-1.539, 4.407, 17.042], [-9.198, 7.057, 17.042], [-6.132, 7.063, 17.046], [-10.734, 4.406, 17.04], [-7.666, 4.409, 17.042], [-4.602, 4.412, 17.04], [-12.264, 12.368, 17.042], [-6.134, 1.753, 17.042], [-3.075, 1.755, 17.04], [-4.605, 9.715, 17.046], [-12.258, 10.606, 14.758], [-9.193, 10.605, 14.759], [-6.132, 10.606, 14.76], [-10.725, 7.952, 14.758], [-7.664, 7.952, 14.76], [-4.598, 7.952, 14.76], [-9.196, 5.299, 14.758], [-6.132, 5.302, 14.759], [-3.067, 5.3, 14.758], [-7.663, 2.646, 14.758], [-4.6, 2.647, 14.758], [-1.536, 2.644, 14.758], [-0.005, -0.009, 14.759], [-3.064, 7.076, 12.473], [-10.724, 9.729, 12.473], [-7.66, 9.729, 12.473], [-1.532, 4.422, 12.473], [-9.192, 7.076, 12.473], [-6.128, 7.076, 12.473], [-10.724, 4.422, 12.473], [-7.66, 4.422, 12.473], [-4.596, 4.422, 12.473], [-12.256, 12.383, 12.473], [-6.128, 1.769, 12.473], [-3.064, 1.769, 12.473], [-4.596, 9.729, 12.473], [-4.596, 6.191, 11.401], [-12.256, 8.845, 11.401], [-9.192, 8.845, 11.401], [-3.064, 3.538, 11.401], [-10.724, 6.191, 11.401], [-7.66, 6.191, 11.401], [-1.532, 0.884, 11.401], [-9.192, 3.538, 11.401], [-6.128, 3.538, 11.401], [-3.064, 8.845, 11.401], [-10.724, 11.498, 11.401], [-7.66, 11.498, 11.401], [-6.128, 8.845, 11.401], [-12.256, 10.614, 10.104], [-9.192, 10.614, 10.104], [-6.128, 10.614, 10.104], [-10.724, 7.96, 10.104], [-7.66, 7.96, 10.104], [-4.596, 7.96, 10.104], [-9.192, 5.307, 10.104], [-6.128, 5.307, 10.104], [-3.064, 5.307, 10.104], [-7.66, 2.653, 10.104], [-4.596, 2.653, 10.104], [-1.532, 2.653, 10.104], [-0.0, 0.0, 10.104], [-3.064, 7.076, 8.824], [-10.724, 9.729, 8.824], [-7.66, 9.729, 8.824], [-1.532, 4.422, 8.824], [-9.192, 7.076, 8.824], [-6.128, 7.076, 8.824], [-10.724, 4.422, 8.824], [-7.66, 4.422, 8.824], [-4.596, 4.422, 8.824], [-12.256, 12.383, 8.824], [-6.128, 1.769, 8.824], [-3.064, 1.769, 8.824], [-4.596, 9.729, 8.824], [-4.596, 6.191, 7.735], [-12.256, 8.845, 7.735], [-9.192, 8.845, 7.735], [-3.064, 3.538, 7.735], [-10.724, 6.191, 7.735], [-7.66, 6.191, 7.735], [-1.532, 0.884, 7.735], [-9.192, 3.538, 7.735], [-6.128, 3.538, 7.735], [-3.064, 8.845, 7.735], [-10.724, 11.498, 7.735], [-7.66, 11.498, 7.735], [-6.128, 8.845, 7.735], [-12.256, 10.614, 5.5], [-9.192, 10.614, 5.5], [-6.128, 10.614, 5.5], [-10.724, 7.96, 5.5], [-7.66, 7.96, 5.5], [-4.596, 7.96, 5.5], [-9.192, 5.307, 5.5], [-6.128, 5.307, 5.5], [-3.064, 5.307, 5.5], [-7.66, 2.653, 5.5], [-4.596, 2.653, 5.5], [-1.532, 2.653, 5.5], [-3.064, 10.614, 5.5], [-6.723, 11.447, 24.345], [-12.248, 12.689, 24.137], [-8.644, 16.659, 24.272], [-13.865, 18.151, 24.091], [-4.917, 13.414, 24.078], [-10.455, 14.737, 24.146], [-6.617, 18.517, 24.317], [-11.862, 20.224, 24.306], [-4.117, 10.623, 24.276], [-9.556, 12.147, 24.154], [-5.82, 15.985, 24.076], [-11.283, 17.542, 24.346], [-7.674, 14.055, 24.425], [-13.057, 15.417, 24.424], [-9.231, 19.365, 24.504], [-14.6, 20.719, 24.427], [-9.247, 13.626, 26.72], [-3.86, 12.287, 26.725], [-10.772, 18.95, 26.772], [-5.404, 17.582, 26.741], [-7.326, 15.611, 26.725], [-12.693, 16.954, 26.75], [-5.758, 10.304, 26.766], [-11.131, 11.65, 26.73], [-6.526, 12.968, 26.749], [-11.903, 14.268, 26.72], [-8.092, 18.246, 26.767], [-13.437, 19.606, 26.726], [-10.035, 16.28, 26.708], [-4.633, 14.951, 26.647], [-8.438, 11.005, 26.716], [-3.084, 9.605, 26.7], [-6.166, 14.504, 29.128], [-11.528, 15.831, 29.128], [-7.698, 19.811, 29.128], [-13.06, 21.138, 29.128], [-8.081, 12.514, 29.128], [-13.443, 13.841, 29.128], [-9.613, 17.821, 29.128], [-14.975, 19.148, 29.128], [-8.847, 15.168, 29.128], [-14.209, 16.494, 29.128], [-10.379, 20.474, 29.128], [-15.741, 21.801, 29.128], [-5.4, 11.851, 29.128], [-10.762, 13.178, 29.128], [-6.932, 17.158, 29.128], [-12.294, 18.484, 29.128], [-6.932, 11.408, 31.484], [-12.294, 12.735, 31.484], [-8.464, 16.715, 31.484], [-13.826, 18.042, 31.484], [-5.017, 13.399, 31.484], [-10.379, 14.725, 31.484], [-6.549, 18.706, 31.484], [-11.911, 20.032, 31.484], [-4.251, 10.745, 31.484], [-9.613, 12.072, 31.484], [-5.783, 16.052, 31.484], [-11.145, 17.379, 31.484], [-7.698, 14.062, 31.484], [-13.06, 15.389, 31.484], [-9.23, 19.369, 31.484], [-14.592, 20.696, 31.484]]}, "work_of_adhesion_is_capped": "The calculated work to part is larger than the metal's own work of cohesion, so the work of adhesion is the latter. The work to part is the interface's, and a margin of under about 0.1 J/m² doesn't settle which would break first.", "notes_on_the_results": {"known_limit": "The work to part is the strained film's, while the metal's surface energy is the unstrained one. The contact angle, the cap on the work of adhesion and any interface energy therefore mix the two, and may be biased where the strain changes the film's area by over 5%, as it does in this cell. The size of that bias wasn't calculated. "}, "run_times": ["search of a film's placings with PET-MAD (220 atoms): 124 s on 16 vCPUs (AMD EPYC).", "r²SCAN+rVV10 relaxation of a slab (220 atoms): 675 s on 60 vCPUs (AMD EPYC).", "r²SCAN+rVV10 relaxation of a slab, 4 runs (64 to 156 atoms): 105 to 426 s each on 16 vCPUs (AMD EPYC, Intel Xeon)."]}